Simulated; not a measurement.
{"material": "amorphous Si₆₁Bi₂₆Ga₁₃ oxide", "family": "optical oxide films and glasses", "design": {"base": "Si", "second": "Ga", "second_percent": 13, "third": "Bi", "third_percent": 26, "fourth": null, "fourth_percent": 0}, "nominal_atomic_percent": {"Bi": 9.27, "Ga": 4.63, "O": 64.35, "Si": 21.75}, "method": "One cell of this glass, which learned potentials quenched from the melt and DFT then relaxed. One cell's values scatter about the glass's. Springs kept the hot anions from pairing. So fast a quench leaves more disorder than a real glass has, and the composition may really crystallise or unmix. VASP then calculated the cells in r²SCAN+rVV10 at one k-point, without spin. A cell counts as relaxed if no force is over 0.15 eV/Å. A learned potential proposes how the ions follow a strain or a field, and directions in which it slides are pinned. That can leave one cell's modulus a fifth too high. The moduli are Voigt's averages, an upper bound. Neighbours are counted within 1.32 times the cation's usual distance to its three nearest anions, and their means are over the cations. The mean bond length averages each kind of bond's median. The formation energy is from the elements' crystals and molecules, whose runs had their own cutoff and k-meshes, with no correction. The electrons' responses are plain r²SCAN's. ε∞ and the Born charges are from our DFT code, by perturbation theory on a 3×3×3 mesh, and the ions' part of κ from its r²SCAN+rVV10 forces at one k-point. For the charges and the ions' part, our DFT code first relaxed each cell's atoms and volume again, in r²SCAN+rVV10. ε∞, the other values and any relaxed structure shown are of the cells as VASP had relaxed them. The spectrum is VASP's, of independent electrons on a 2×2×2 mesh, with the empty bands raised by HSE06's shift. Tauc's line is fitted where α is 30,000 to 200,000 per cm, and no gap is given where it ends well below the cells' lowest transitions. The index is at 633 nm, from our DFT code's ε∞, with that spectrum's dispersion.", "check_against_measurements": {"summary": "Against measurements on dense films and bulk glasses of oxides and oxynitrides, this method's mean error, and its root-mean-square error in a change, were: density 1% low and 5% (45 cases); Young's modulus 18% low and 21% (29 cases); index 1% high and 3% (34 cases); dielectric constant κ 3% low and 37% (76 cases); Tauc gap 13% low and 23% (31 cases, and 1 with no value). Over amorphous materials of all sorts, they were 1% high and 2% for 50 bond lengths, and 1% high and 13% for 53 coordination numbers. No formation energy or thermal conductivity was compared. Those cases had ε∞, the Born charges and the forces from VASP, so the index and κ with our DFT code's haven't been compared with measurements.", "properties": {"density": {"bar": "met", "least_change_taken_as_resolved": "12%"}, "Young's modulus": {"bar": "missed, with an error in a change of 21% (23% among films), against a bar of 11% and 64% for predicting no change", "least_change_taken_as_resolved": "26%"}, "refractive index": {"bar": "missed, with an error in a change of 4.1% among films, against a bar of 3.5% and 19% for predicting no change", "least_change_taken_as_resolved": "7%"}, "dielectric constant κ": {"bar": "missed, with an error in a change of 37% (45% among films), against a bar of 15% and 90% for predicting no change", "least_change_taken_as_resolved": "57%"}, "Tauc gap": {"bar": "missed, with an error in a change of 23%, against a bar of 9% and 39% for predicting no change", "least_change_taken_as_resolved": "26%"}, "mean bond length": {"bar": "missed, with an error in a change of 2.7% among films, against a bar of 2% and 22% for predicting no change", "least_change_taken_as_resolved": "4%"}, "mean coordination number": {"bar": "missed, with an error in a change of 13% (15% among films), against a bar of 10% and 69% for predicting no change", "least_change_taken_as_resolved": "17%"}}}, "atoms_in_the_cell": {"Bi": 10, "Ga": 4, "O": 65, "Si": 22}, "density_g_per_cm3": 4.493, "youngs_modulus_gpa": 63.46, "mean_coordination": 4.528, "mean_bond_length_angstrom": 1.904, "formation_energy_ev_per_atom": -2.463, "static_dielectric_constant": 10.972, "refractive_index": 1.77, "tauc_gap_ev": 3.942, "bulk_modulus_gpa": 45.234, "shear_modulus_gpa": 25.06, "electronic_dielectric_constant": 3.037, "hse06_gap_between_levels_at_gamma_ev": 4.306, "failures": [], "structure_from_the_learned_potential": {"cubic_cell_side_angstrom": 11.471, "positions_angstrom": {"Bi": [[0.506, 3.771, 2.713], [2.197, 9.737, 1.0], [6.734, 0.657, 5.33], [10.391, 7.035, 4.025], [8.987, 3.527, 4.367], [5.646, 4.336, 8.077], [3.077, 2.325, 10.509], [3.824, 6.313, 10.58], [0.101, 2.806, 6.7], [3.565, 1.836, 7.004]], "Ga": [[2.062, 4.75, 8.179], [5.357, 0.37, 9.147], [4.729, 9.76, 7.06], [4.58, 5.174, 5.146]], "O": [[6.437, 0.903, 10.497], [5.132, 4.581, 10.939], [8.468, 1.705, 8.955], [5.721, 9.145, 0.282], [1.635, 0.942, 5.786], [11.172, 11.289, 4.409], [6.16, 3.316, 1.605], [3.313, 0.285, 9.395], [3.257, 6.381, 5.387], [8.881, 1.2, 11.47], [4.106, 0.313, 3.297], [9.406, 2.485, 6.499], [5.986, 8.49, 6.994], [4.37, 3.808, 6.442], [8.546, 8.249, 7.455], [7.708, 8.47, 10.011], [8.277, 7.741, 1.992], [3.756, 2.681, 2.329], [1.838, 4.891, 3.755], [8.604, 10.164, 0.903], [5.688, 7.29, 2.111], [10.285, 5.041, 3.134], [1.285, 3.436, 11.329], [0.276, 8.427, 11.253], [7.395, 5.771, 3.487], [6.915, 2.532, 6.918], [0.321, 5.758, 0.586], [8.811, 5.35, 5.552], [4.069, 9.369, 2.488], [4.829, 4.732, 3.432], [5.607, 9.993, 9.272], [5.945, 2.387, 4.035], [4.585, 9.98, 5.163], [1.048, 10.234, 9.409], [10.96, 4.687, 7.712], [4.78, 2.374, 8.819], [11.103, 3.024, 4.582], [9.408, 6.518, 9.17], [6.672, 9.699, 2.653], [2.928, 0.615, 0.874], [10.813, 10.874, 11.177], [1.65, 1.234, 3.138], [3.749, 5.378, 8.642], [1.66, 4.565, 6.373], [7.679, 7.762, 5.111], [2.127, 2.871, 8.525], [8.683, 0.912, 4.196], [7.459, 3.336, 10.822], [11.326, 7.772, 2.275], [10.46, 4.387, 10.229], [10.209, 0.417, 2.084], [10.132, 9.066, 9.293], [9.218, 9.848, 3.415], [8.476, 4.203, 8.348], [5.413, 7.36, 9.814], [0.605, 6.767, 5.203], [3.134, 9.383, 10.646], [2.235, 7.561, 1.135], [7.741, 10.303, 5.975], [5.214, 0.142, 7.276], [6.186, 5.662, 5.914], [2.124, 10.317, 4.054], [7.245, 5.559, 0.829], [3.131, 9.56, 7.908], [1.349, 5.555, 9.676]], "Si": [[6.107, 8.772, 10.179], [3.751, 10.31, 3.885], [11.271, 9.625, 10.24], [2.688, 10.204, 9.298], [7.775, 1.777, 10.444], [9.838, 4.99, 8.824], [6.477, 4.205, 0.308], [7.476, 6.156, 5.1], [3.115, 1.215, 2.356], [0.641, 7.3, 0.973], [7.144, 6.547, 2.092], [5.206, 3.26, 2.931], [8.218, 9.353, 2.245], [1.814, 5.716, 5.161], [5.521, 8.879, 1.847], [1.261, 0.228, 4.417], [0.482, 4.722, 10.778], [9.613, 11.413, 0.65], [7.44, 8.795, 6.393], [8.902, 8.047, 8.996], [9.784, 11.386, 3.596], [8.323, 2.708, 7.681]]}}, "structure_relaxed_by_dft": {"cubic_cell_side_angstrom": 11.417, "positions_angstrom": {"Bi": [[0.476, 3.716, 2.643], [2.194, 9.742, 0.986], [6.71, 0.695, 5.355], [10.321, 6.984, 4.054], [8.923, 3.497, 4.326], [5.551, 4.4, 8.054], [3.1, 2.374, 10.451], [3.668, 6.271, 10.513], [0.14, 2.618, 6.591], [3.533, 1.865, 7.008]], "Ga": [[1.754, 4.721, 8.16], [5.328, 0.351, 9.103], [4.745, 9.688, 7.039], [4.55, 5.145, 5.084]], "O": [[6.443, 0.877, 10.422], [4.982, 4.486, 10.903], [8.481, 1.752, 8.902], [5.66, 8.991, 0.224], [1.62, 0.96, 5.716], [11.117, 11.196, 4.398], [6.145, 3.245, 1.569], [3.318, 0.277, 9.341], [3.196, 6.303, 5.381], [8.846, 1.265, 0.018], [4.107, 0.317, 3.359], [9.341, 2.516, 6.432], [6.014, 8.418, 6.99], [4.385, 3.768, 6.375], [8.584, 8.178, 7.38], [7.631, 8.322, 9.906], [8.23, 7.702, 1.934], [3.741, 2.669, 2.352], [1.834, 4.854, 3.667], [8.626, 10.126, 0.838], [5.652, 7.27, 2.18], [10.215, 5.001, 3.123], [1.343, 3.522, 11.382], [0.234, 8.431, 11.239], [7.398, 5.725, 3.456], [6.863, 2.626, 6.956], [0.243, 5.779, 0.712], [8.78, 5.334, 5.542], [4.048, 9.35, 2.446], [4.849, 4.746, 3.358], [5.561, 9.909, 9.192], [5.948, 2.406, 4.034], [4.626, 9.864, 5.131], [1.038, 10.189, 9.332], [11.13, 4.635, 7.826], [4.745, 2.395, 8.801], [11.042, 2.921, 4.513], [9.539, 6.542, 9.146], [6.644, 9.703, 2.544], [3.041, 0.56, 0.873], [10.834, 10.926, 11.128], [1.646, 1.167, 3.066], [3.547, 5.271, 8.591], [1.671, 4.357, 6.273], [7.651, 7.737, 5.051], [2.032, 2.832, 8.539], [8.644, 0.924, 4.187], [7.369, 3.356, 10.698], [11.317, 7.835, 2.358], [10.412, 4.368, 10.286], [10.171, 0.455, 2.089], [10.019, 9.135, 9.296], [9.16, 9.804, 3.37], [8.555, 4.267, 8.293], [5.3, 7.254, 9.659], [0.541, 6.59, 5.28], [3.107, 9.31, 10.567], [2.231, 7.542, 1.121], [7.732, 10.268, 5.961], [5.203, 0.157, 7.224], [6.145, 5.656, 5.883], [2.135, 10.233, 4.06], [7.116, 5.544, 0.789], [3.106, 9.509, 7.824], [1.293, 5.648, 9.75]], "Si": [[6.033, 8.639, 10.058], [3.763, 10.23, 3.882], [11.214, 9.631, 10.208], [2.677, 10.149, 9.224], [7.751, 1.798, 10.371], [9.909, 4.994, 8.847], [6.376, 4.172, 0.276], [7.443, 6.128, 5.071], [3.148, 1.185, 2.353], [0.625, 7.325, 1.034], [7.092, 6.512, 2.076], [5.203, 3.249, 2.906], [8.191, 9.319, 2.172], [1.78, 5.583, 5.125], [5.488, 8.834, 1.804], [1.257, 0.193, 4.362], [0.47, 4.77, 10.85], [9.601, 0.0, 0.64], [7.449, 8.75, 6.356], [8.897, 8.018, 8.941], [9.732, 11.333, 3.583], [8.306, 2.78, 7.65]]}}, "run_times": ["r²SCAN response to a field in our DFT code, 6 runs (101 atoms): 26 to 34 s each on one H100.", "r²SCAN+rVV10 relaxation in our DFT code, 3 runs (101 atoms): 81 to 162 s each on 8 vCPUs (AMD EPYC, Intel Xeon).", "r²SCAN+rVV10 force constants in our DFT code, along moves proposed by the learned potential PET-MAD-S 1.6, 3 runs (101 atoms): 179 to 205 s each on 8 vCPUs (AMD EPYC, Intel Xeon)."]}